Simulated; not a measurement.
{"formula": "SrCuF4", "space_group": "I4_1/a", "property": "relaxed structure and formation energy", "method": {"name": "r²SCAN", "program": "dft", "known_error": "On oxides and halides in our tests, it missed measured formation enthalpies by 0.07 eV per atom and volumes by 1% on average. Its competing phases and elements may have used any of our builds. Put on one zero, their energies agreed within 0.13 meV per atom in nine of ten, but about one magnetic run in fifty ended in another state."}, "notes": ["A learned potential took the relaxation's first steps, and DFT finished it. No distortion of lower symmetry was looked for, except any that an order of spins or orbitals brings, so the crystal may be unstable against one.", "The hull is built from a list of measured and predicted phases of these elements, in the same method. Most of those were relaxed by a learned potential and then loosely by DFT, which in a few left the potential's cell as it was.", "In our tests the cohesive energies of 22 transition metals missed by 0.4 eV per atom on average, and a compound carries its elements' errors in proportion.", "The formation energy is relative to fcc Sr (ferromagnetic in r²SCAN, unlike the real metal; the moments lower that metal by about 8 meV per Sr atom), fcc Cu and F₂ molecules.", "r²SCAN can choose the wrong magnetic order, or give one to a crystal that really has none."], "caution": "Some of these results are doubtful; see the notes after them.", "values": {"formation_energy_eV_per_atom": -2.981, "energy_above_hull_meV_per_atom": 74, "cohesive_energy_eV_per_atom": 4.51, "band_gap_eV": 2.14, "gap_is_direct": true, "least_direct_gap_eV": 2.14, "density_g_per_cm3": 4.4, "volume_Å3_per_atom": 14.29, "magnetic_order": "antiferromagnetic", "kind_of_order_is_decided_in_this_method": true, "net_moment_μB_per_formula_unit": 0.0, "dimensions_of_bonding": 3, "is_polar": false, "nearest_neighbours_Å": {"Cu–F": 1.89, "Sr–F": 2.46}, "neighbours": {"Sr": "8 F (4 at 2.46 and 4 at 2.54 Å) [SrF₈ triangular dodecahedron]", "Cu": "4 F at 1.89 Å [CuF₄, with angles of 95 and 145°]", "F": "1 Cu at 1.89 Å and 2 Sr at 2.46 and 2.54 Å"}, "shortest_distances_of_other_pairs_Å": {"Sr–Sr": 3.9, "Sr–Cu": 3.9, "Cu–Cu": 3.9}, "lowest_mixture_of_other_formulas": [{"formula": "Sr2CuF6", "space_group": "Cmce", "share_of_atoms": 0.75, "formation_energy_eV_per_atom": -3.448, "structure_is_from": "the Materials Project"}, {"formula": "CuF2", "space_group": "P2_1/c", "share_of_atoms": 0.25, "formation_energy_eV_per_atom": -1.833, "structure_is_from": "the Materials Project"}], "energy_above_that_mixture_meV_per_atom": 64}, "measured": ["Measured on SrCuF4 (I4/mcm): volume 14.16 Å³/atom (diffraction)."], "structure": {"origin_choice": 2, "cell": {"a": 5.653, "c": 10.73}, "sites": [["Sr", "4a", 0, 0.25, 0.125], ["Cu", "4b", 0, 0.25, 0.625], ["F", "16f", 0.1334, 0.0395, 0.3224]], "relaxed_in": "r²SCAN", "before_relaxation": {"source": "a calculated one from the Alexandria database", "space_group": "I4_1/a", "origin_choice": 2, "cell": {"a": 5.699, "c": 11.061}, "sites": [["Sr", "4a", 0, 0.25, 0.125], ["Cu", "4b", 0, 0.25, 0.625], ["F", "16f", 0.1368, 0.0379, 0.3195]]}}, "notes_on_the_results": {"notes": ["The lowest orders that were compared lie within 1 meV per magnetic atom of each other, so in this method the crystal would order only below about 10 K, if at all, unless other pairs of spins couple more strongly.", "Through its 8 F, Sr shares edges with 4 Sr, and corners with 8 Cu. Through its 4 F, Cu shares corners with 8 Sr.", "The crystal lies 74 meV per atom above another structure of this formula, a measured one (COD 1534089) in space group I4/mcm. That structure has a formation energy of −3.055 eV per atom and 14.2 Å³ per atom, and is listed with 12 atoms in its primitive cell. On its own mesh of k-points, that structure's gap is 2.4 eV in r²SCAN (a full calculation may find another magnetic order, and a gap that differs by about 1 eV).", "The band gap is direct, at the zone-boundary point k = (0, 0, 1). The valence bands are as high at Γ, to within 0.01 eV. Here k is in the reciprocal axes of the conventional cell.", "Without a U, the gap in r²SCAN of a compound with moments on an open d shell can be several times too narrow."]}, "run_times": {"relaxation_and_ground_state": ["The learned potential PET-MAD, first guess at the structure, which DFT may not use (12 atoms): 13 s on 4 vCPUs (AMD EPYC).", "r²SCAN single point, 6 runs (12 atoms): from 7 s (4×4×4 k-mesh, light settings) to 33 s (245 k-points, spin-polarised) on 4 vCPUs (AMD EPYC), summing to 95 s.", "r²SCAN single point, 4 runs (24 atoms, 32 k-points, spin-polarised, light settings): 7 to 11 s each on 16 vCPUs (AMD EPYC), summing to 39 s.", "r²SCAN relaxation (12 atoms, 4×4×4 k-mesh, spin-polarised, 6 steps): 10 s on 16 vCPUs (AMD EPYC).", "r²SCAN single point with band energies, 2 runs (12 atoms, 245 k-points, spin-polarised): 14 s (bands at 50 k-points) and 15 s (bands at 13 k-points) on 16 vCPUs (AMD EPYC).", "Together these used 28 vCPU-minutes."]}}